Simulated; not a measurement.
{"formula": "LiAgGa2Te4", "space_group": "I-4", "property": "effective masses", "method": {"name": "r²SCAN+rVV10 without spin–orbit coupling or phonons, as the bare bands' conductivity masses, averaged over each edge's carriers at 300 K", "program": "The DFT code and BoltzTraP2 26.3.1", "known_error": "In our tests against HSE06 with spin–orbit coupling, r²SCAN's mean masses were 8% off for the electrons of 12 semiconductors and 13% off for the holes of nine, which were mostly too light."}, "notes": ["A carrier's mass is the harmonic mean over directions.", "The distance to the next band is the least at one k-point, among the states within 0.1 eV of the edge.", "Spin–orbit coupling on its heavy atoms can change the masses markedly.", "The remaining notes are on the crystal's structure and ground state.", "r²SCAN+rVV10 puts Cu's and Ag's filled d levels too high, so such a compound's gap is typically 0.6 to 1.1 eV too narrow, and can close.", "With spin–orbit coupling a gap in r²SCAN+rVV10 is usually too narrow, so it needn't be nearer the real one than the gap without."], "structure": {"cell": {"a": 6.329, "c": 11.882}, "sites": [["Li", "2a", 0, 0, 0], ["Ag", "2c", 0, 0.5, 0.25], ["Ga", "2b", 0, 0, 0.5], ["Ga", "2d", 0, 0.5, 0.75], ["Te", "8g", 0.2333, 0.2536, 0.6229]], "relaxed_in": "r²SCAN+rVV10", "starting_structure": "a calculated one, made by putting other elements into a structure from the Materials Project or the Crystallography Open Database and relaxing it with the learned potential PET-OMat"}, "values": {"electron_mass_mₑ": 0.19, "electron_masses_by_direction_mₑ": {"in the ab plane": 0.18, "along c": 0.2}, "electron_density_of_states_mass_mₑ": 0.17, "effective_density_of_conduction_states_at_300_K_per_cm3": 1.8e+18, "conduction_bottom_at": "Γ", "distance_to_the_next_conduction_band_eV": 0.77, "hole_mass_mₑ": 0.58, "hole_masses_by_direction_mₑ": {"in the ab plane": 0.63, "along c": 0.5}, "hole_density_of_states_mass_mₑ": 0.64, "effective_density_of_valence_states_at_300_K_per_cm3": 1.3e+19, "valence_top_at": "Γ", "distance_to_the_next_valence_band_eV": 0.07}, "ground_state": {"method": "r²SCAN+rVV10", "program": "dft", "energy_above_hull_meV_per_atom": 0, "magnetic_order": "none"}, "run_times": {"this_property": ["r²SCAN+rVV10 single point with band energies (8 atoms, 36 k-points, bands at 39 k-points): 9 s on 4 vCPUs (AMD EPYC).", "r²SCAN+rVV10 single point with band energies, 5 runs (8 atoms, 36 k-points): from 15 s (bands at 263 k-points) to 27 s (bands at 252 k-points) on 16 vCPUs (AMD EPYC), summing to 98 s.", "BoltzTraP2, band interpolation and Boltzmann transport (8 atoms, 5 bands, 783 irreducible k-points): 22 s on 4 vCPUs (Intel Xeon).", "Together these used 28 vCPU-minutes."]}}